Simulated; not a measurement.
{"formula": "Na2PtBr5", "space_group": "Cmcm", "property": "electric field gradients and quadrupole couplings", "method": {"name": "r²SCAN+rVV10", "program": "dft", "known_error": "In our tests on 74 crystals, 83 quadrupole couplings of various elements lay typically 10% from the measured ones, and within 25% four times in five, though small ones can be far off."}, "notes": ["The gradients are for atoms at rest. Vzz is the tensor's principal value of largest size. A coupling is the size of eQVzz/h, for the isotope's tabulated quadrupole moment Q (Stone, IAEA, INDC(NDS)-0833, 2021). A site's number counts its element's sites in the structure's order.", "Spin–orbit coupling is left out, which can move the gradients at and beside Pt. In our tests it moved some heavy elements' by next to nothing, and Bi's in Bi₂Se₃ by over half."], "caution": "Some of these results are doubtful; see the notes after them.", "structure": {"cell": {"a": 5.573, "b": 13.104, "c": 12.768}, "sites": [["Na", "8f", 0, 0.1709, 0.0759], ["Pt", "4c", 0, 0.8111, 0.25], ["Br", "4c", 0, 0.3118, 0.25], ["Br", "8f", 0, 0.0563, 0.6154], ["Br", "8f", 0, 0.3225, 0.611]], "relaxed_in": "r²SCAN+rVV10", "starting_structure": "a calculated one from the Alexandria database"}, "values": {"sites": {"Na": {"Vzz_1e21_V_per_m2": 0.8, "asymmetry": 0.1, "isotope": "23Na", "quadrupole_coupling_size_MHz": 2.01, "highest_NQR_line_MHz": 1.01}, "Pt": {"Vzz_1e21_V_per_m2": null}, "Br1": {"Vzz_1e21_V_per_m2": 56.3, "asymmetry": 0.05, "Vzz_axis": "along a (towards a neighbouring Pt)", "isotope": "79Br", "quadrupole_coupling_size_MHz": 421, "highest_NQR_line_MHz": 210}, "Br2": {"Vzz_1e21_V_per_m2": 52.7, "asymmetry": 0.16, "Vzz_axis": "towards a neighbouring Pt", "isotope": "79Br", "quadrupole_coupling_size_MHz": 394, "highest_NQR_line_MHz": 198}, "Br3": {"Vzz_1e21_V_per_m2": 42.4, "asymmetry": 0.17, "Vzz_axis": "towards a neighbouring Pt", "isotope": "79Br", "quadrupole_coupling_size_MHz": 317, "highest_NQR_line_MHz": 159}}}, "ground_state": {"method": "r²SCAN+rVV10", "program": "dft", "energy_above_hull_meV_per_atom": 68, "magnetic_order": "none"}, "notes_on_the_results": {"notes": ["In 10²¹ V/m², Vzz comes out as −0.62 (asymmetry 0.56) at Pt. That isn't given as a value, since it's what is left of large parts that cancel, on which our codes have disagreed.", "By Löwdin's projections, Br1's p orbital along the axis of Vzz holds 1.51 electrons, and the two across it 1.95 each on average; Br2's p orbital along the axis of Vzz holds 1.50 electrons, and the two across it 1.96 each on average; Br3's p orbital along the axis of Vzz holds 1.57 electrons, and the two across it 1.94 each on average. These counts move charge from anions to cations, so they compare only between sites with like neighbours, and to about 0.03 electron. In our tests such counts followed large changes of a gradient, but not always those of about 10%.", "At Na, a coarser mesh of k-points may change the gradient by up to a quarter, or by 0.04 × 10²¹ V/m² where it is small.", "The remaining notes are on the crystal's structure and ground state.", "In our runs, under 1% of the halogen-rich crystals that began from a measured structure were metals without moments. So the real crystal may distort, split its valences or take moments, and have a gap, though HSE06 seldom opened one in such a metal's own structure."]}, "run_times": {"this_property": ["r²SCAN+rVV10 single point with electric field gradients, 2 runs (16 atoms): 19 s (192 k-points) and 24 s (432 k-points) on 16 vCPUs (Intel Xeon).", "r²SCAN+rVV10 single point (16 atoms, 192 k-points): 28 s on 16 vCPUs (Intel Xeon).", "Together these used 19 vCPU-minutes."]}}